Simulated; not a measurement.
{"formula": "Si", "space_group": "Cmcm", "property": "point defect", "of": {"defect": "Sb on Si's site", "site": ["Si", "8f", 0, 0.2427, 0.0549]}, "method": {"name": "r²SCAN supercell at one k-point, searched from several starting structures in PBEsol, corrected for its size, and set against HSE06's band edges", "program": "VASP 6.6.1, with our DFT code for the band edges and the permittivity, and pydefect 0.10.1 for the correction", "known_error": "Twenty donors' levels were 0.15 eV from measured ones on average, but the seven deeper than 0.1 eV were 0.4 off and the worst 1.4; formation energies were 0.5 eV off for Schottky and Frenkel pairs, nearly all in halides, and a like calculation of neutral oxygen vacancies was 0.8 eV off."}, "notes": ["Only the nearest neighbours are listed, so longer bonds may be left out."], "caution": "Some of these results are doubtful; see the notes after them.", "structure": {"cell": {"a": 3.83, "b": 10.719, "c": 12.685}, "sites": [["Si", "8f", 0, 0.0287, 0.0906], ["Si", "8f", 0, 0.2427, 0.0549], ["Si", "8f", 0, 0.4287, 0.1573]], "relaxed_in": "r²SCAN", "starting_structure": "a calculated one from the Materials Project"}, "values": {"host_band_gap_eV": 1.03, "stable_charges": [1, 0], "further_charges_may_be_stable": true, "transition_levels": [{"charges": "+1/0", "above_valence_band_eV": 1.0, "below_conduction_band_eV": 0.03, "kind": "shallow donor"}], "formation_energy_with_fermi_level_at_valence_band_top_eV": {"+1": 0.28, "0": 1.28}, "formation_energy_with_fermi_level_in_mid_gap_eV": 0.79, "growth_for_these_energies": {"favours_the_defect": "most", "chemical_potentials_from_elements_at_0_K_eV": {"Sb": 0.0, "Si": 0.11}, "in_equilibrium_with": ["elemental Sb"]}}, "measured": ["Measured on Si (Fd-3m): defect level above the valence band 1.07 eV (for Sb, donor).", "Measured on Si (Fd-3m): defect level below the conduction band 0.043 eV (for Sb, donor, shallow).", "Measured on Si (Fd-3m): defect level below the conduction band 39 meV (for Sb, donor, Si site).", "Measured on Si (diamond, Fd-3m): defect level below the conduction band 0.039 eV (for Sb, donor)."], "ground_state": {"method": "r²SCAN", "program": "our DFT code", "energy_above_hull_meV_per_atom": 110, "magnetic_order": "none"}, "notes_on_the_results": {"notes": ["Charges from +1 to −1 were calculated, in a supercell of 60 atoms whose images lie 10.7 Å apart. There, at one mean-value k-point, away from Γ, VASP relaxed eleven defect structures with PBEsol, and then, with r²SCAN, the best at each charge that the defect held. A relaxation stops, often at its first step in the second functional, once it is predicted to gain under 4 meV more in the first or 8 meV in the second, and that gain is counted. One that runs out of steps may have up to 50 meV left. The size correction (after Kumagai and Oba) uses a static permittivity of 10.4 to 12.9 by axis. Of three sites it is on the one that is lowest at a charge of +1, by 0.08 and 0.08 eV in PBEsol. Its other charges were started only there, and on another site its levels may differ.", "Aligned by the mean electrostatic potential, HSE06's valence-band top lies 0.24 eV below r²SCAN's, and its conduction-band bottom 0.08 eV above r²SCAN's, whose gap is 0.71 eV with the supercell's settings. Unless it is said below, a deep level stays put while those edges move, so its depth changes by that edge's shift.", "The level (+1/0) is shallow: no deeper state of its electron was found by a search that began in PBEsol, and a hydrogen-like model with a calculated band mass of 0.3 free-electron masses binds it by roughly 0.031 eV.", "At a charge of +1, it has 4 Si at 2.54 to 2.59 Å, where Si had 4 Si at 2.34 to 2.38 Å.", "This form of Si lies 0.11 eV per atom above the element's lowest. Its atoms come from and go to the crystal itself, so that is their chemical potential, in any competing compound too.", "At a charge of −1 the extra electrons spread widely from each of the search's usual starting structures that settled in PBEsol, whose conduction band lies too low. So four distorted starting structures were relaxed again at a k-point where that band lies 0.45 eV higher. The lowest structure that kept those electrons localised wasn't the best at that charge back at the usual k-point. A DX centre isn't ruled out.", "With the Fermi level at the valence-band top, the formation energy is 2.73 eV at a charge of −1. By these runs that charge is never stable, and in a larger cell the defect may not keep it.", "The remaining notes are on the crystal's structure and ground state.", "Another structure of this formula, a measured one (COD 4104917) in space group Fd-3m, lies 110 meV per atom below the crystal.", "At its size, the gap in r²SCAN is typically 20 to 40% too narrow, by our tests, and can be under half the real one."]}, "run_times": {"this_property": ["Our DFT code, r²SCAN single point (12 atoms, 40 k-points): 6 s on 4 vCPUs (AMD EPYC).", "Our DFT code, HSE06 single point with band energies (12 atoms, 96 k-points, bands at 2 k-points): 2.2 min on 16 vCPUs (AMD EPYC).", "Our DFT code, r²SCAN single point with band energies (12 atoms, 96 k-points, bands at 4 k-points): 9 s on 4 vCPUs (AMD EPYC).", "Our DFT code, r²SCAN DFPT Γ-point phonons, permittivity and Born charges with their ground state (12 atoms, 180 k-points, 640-point k-mesh for the density and further k-points of its own for the field's response): 2.1 min on 16 vCPUs (AMD EPYC).", "pydefect, finite-size charge corrections, 12 runs: 2 s each on 4 vCPUs (Intel Xeon), summing to 24 s.", "Its runs, timed or not, include those on the perfect crystal, and any on an element, but not those behind its hull of competing phases."]}}